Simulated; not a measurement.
{"formula": "Y2PoO2", "space_group": "I4/mmm", "property": "refractive index and optical absorption", "method": {"name": "r²SCAN by independent particles, moved to HSE06's gap, without excitons, local fields, phonons or spin–orbit coupling", "program": "dft", "known_error": "In our tests on 54 crystals with direct gaps over 1.2 eV, it missed the refractive index measured below the gap by 3% on average, while Abbe numbers were about a quarter too high, and absorption near the edge was often only half the measured."}, "notes": ["If p, d or f levels of Po form a band edge, spin–orbit coupling mixes them, which can shrink the spread between polarisations.", "The onsets share the error of HSE06's gap. We have no test against measurement on compounds of Po or At, and in our tests on 56 of Tl, Pb or Bi, HSE06 without spin–orbit coupling missed the measured gap by 0.5 eV on average, and was usually too wide.", "Coordinates of k are in the reciprocal axes of the conventional cell.", "The remaining notes are on the crystal's structure and ground state.", "Rough estimates, from structures that learned potentials relaxed, put some other structures of this formula higher, and DFT didn't calculate them.", "Nearly all the compounds of Po from which the hull is built are copies of like elements' compounds, so a missing competing phase is likelier than usual.", "Without spin–orbit coupling, the gap in r²SCAN of a compound of Pb, Bi or Po can be far wider than the real one, as it is in PbTe and Bi₂Te₃.", "With spin–orbit coupling a gap in r²SCAN is usually too narrow, so it needn't be nearer the real one than the gap without."], "caution": "Some of these results are doubtful; see the notes after them.", "values": {"refractive_index_at_long_wavelengths": 2.69, "electronic_permittivity": 7.26, "refractive_index_at_589_nm": 3.05, "refractive_index_at_589_nm_by_polarisation": {"across c": 3.25, "along c": 2.6}, "birefringence_at_long_wavelengths": 0.351, "birefringence_at_589_nm": 0.651, "abbe_number": null, "onset_of_direct_absorption_at_1_per_μm_eV": 2.39, "onset_above_band_gap_eV": 1.16, "onset_of_direct_absorption_at_10_per_μm_eV": 2.55, "direct_absorption_at_589_nm_per_μm": 0, "efficiency_of_an_ideal_solar_cell_0.5_μm_thick_by_direct_absorption_percent": 6.2}, "structure": {"cell": {"a": 3.963, "c": 12.638}, "sites": [["Y", "4e", 0, 0, 0.3341], ["Po", "2a", 0, 0, 0], ["O", "4d", 0, 0.5, 0.25]], "relaxed_in": "r²SCAN", "starting_structure": "a guess, made by putting other elements into another crystal's structure, with its cell estimated from like compounds, by learned potentials and a fit to DFT's volumes"}, "ground_state": {"method": "r²SCAN", "program": "dft", "energy_above_hull_meV_per_atom": 0, "magnetic_order": "none"}, "notes_on_the_results": {"notes": ["Every transition is moved up by 0.15 eV, which makes the least direct gap 2.39 eV, as in HSE06. The band gap in HSE06 is 1.22 eV, and without phonons nothing is absorbed between the two.", "The transition across r²SCAN's least direct gap, at the zone-boundary point k = (0, 0, 1), is allowed: its Kane energy 2|p|²/m is 8.85 eV, as a mean over polarisations (13 across c and 0.00 along c). That is summed over the 2 transitions within about 0.03 eV of the lowest.", "Some polarisation reaches 1 per μm at 2.39 eV, and at 3.10 eV all of them do, a spread of 0.72 eV. By axis, it is first reached at 2.39 eV across c and 3.10 eV along c.", "Up to 9 eV, the mean ε₂, smoothed by 0.1 eV, has peaks of 8.4 at 3.3 eV, 9.0 at 4.4 eV and 12 at 5.4 eV.", "The mean index rises by 0.3959 from 656 to 486 nm, for an Abbe number of 5.2, which doesn't count, since the crystal absorbs at or near those wavelengths.", "Sunlight (AM1.5G) offers 38.9 mA/cm² above the band gap of 1.22 eV, of which a film 500 nm thick on a mirror, with no reflection at its front, absorbs 7.6 by direct transitions. With only the radiative loss of a perfect absorber with that gap, a film's efficiency would be 6.2%. With so indirect a gap a real film also absorbs with a phonon's help, as silicon does, and could be far more efficient.", "Spin–orbit coupling, which is left out, narrows the least direct gap by 0.74 eV, and may move the onsets by as much. The absorption at 589 nm could then be much stronger. A solar cell's efficiency could be far from this one."]}, "run_times": {"this_property": ["HSE06 single point with band energies (5 atoms, 147 k-points, bands at 5 k-points): 19 s on 16 vCPUs (Intel Xeon).", "r²SCAN single point with independent-particle optics, 2 runs (5 atoms, 147 k-points): 9 s (1 k-point for the optics, 19 empty bands) and 56 s (30 empty bands, k·p interpolation between the k-points) on 4 vCPUs (Intel Xeon).", "Together these used 9.4 vCPU-minutes."]}}